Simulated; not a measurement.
{"material": "amorphous Ge₃₈Ga₃₀Te₃₂", "nominal_atomic_percent": {"Ga": 30.0, "Ge": 38.0, "Te": 32.0}, "how_its_cells_were_made": "A learned potential (a NEP) cooled 6 melts of about 100 atoms (starting temperature 1200 K) at 0.7 K/ps, under 0.3 GPa, and another, PET-MAD, annealed them. VASP, in r²SCAN+rVV10 without spin, then relaxed each glass's atoms and volume at 0 K. The melts were cooled under a load, which was chosen to bring six trial glasses near their measured densities. So fast a quench leaves more disorder than a real glass has, and the composition may really crystallise or unmix.", "cell": "Number 4 of 6. One cell's values scatter about the glass's.", "atoms_in_the_cell": {"Ga": 30, "Ge": 38, "Te": 32}, "structure": {"method": "A learned potential's quench, last relaxed in r²SCAN+rVV10 by our DFT code.", "cubic_cell_side_angstrom": 14.017, "positions_angstrom": {"Ga": [[4.42, 8.6, 8.22], [13.02, 7.37, 9.18], [1.76, 7.35, 5.2], [11.52, 0.71, 6.66], [11.2, 10.33, 11.62], [4.66, 1.26, 3.18], [7.83, 8.61, 10.18], [9.42, 1.9, 2.97], [11.72, 4.74, 2.13], [12.51, 12.06, 2.94], [11.9, 8.63, 1.64], [9.55, 13.78, 9.79], [1.26, 6.55, 1.04], [0.97, 1.78, 8.35], [4.88, 12.14, 0.86], [3.31, 13.4, 12.06], [12.12, 3.02, 6.1], [11.04, 10.74, 6.73], [5.71, 9.83, 4.65], [7.15, 8.43, 0.56], [8.81, 5.11, 11.7], [6.37, 1.81, 11.54], [13.03, 8.68, 11.25], [13.79, 0.89, 12.1], [9.23, 7.8, 8.39], [13.41, 8.07, 5.22], [4.45, 5.17, 3.71], [0.15, 13.09, 1.25], [3.79, 3.6, 0.06], [3.57, 13.33, 4.04]], "Ge": [[7.68, 6.68, 6.55], [3.55, 7.43, 12.49], [0.83, 4.92, 11.35], [2.95, 7.81, 10.08], [5.44, 6.44, 7.55], [1.22, 6.26, 9.22], [3.01, 0.81, 7.51], [6.04, 4.58, 0.32], [6.2, 2.65, 9.1], [8.67, 4.52, 6.02], [7.82, 3.45, 3.99], [1.98, 5.53, 6.97], [5.78, 6.85, 13.31], [11.2, 7.13, 4.88], [2.36, 5.41, 13.19], [4.87, 2.44, 6.97], [4.33, 1.46, 12.93], [11.87, 3.34, 0.13], [11.03, 6.18, 8.44], [6.22, 1.88, 4.96], [7.6, 8.26, 4.67], [9.63, 4.44, 9.54], [2.59, 9.75, 13.09], [6.27, 13.03, 8.94], [4.21, 4.77, 6.2], [11.02, 5.15, 6.24], [11.79, 0.66, 10.63], [7.58, 0.03, 5.78], [12.48, 4.47, 12.01], [6.67, 5.13, 2.63], [9.21, 0.81, 7.58], [7.73, 3.38, 12.96], [10.49, 6.79, 2.56], [6.95, 6.59, 11.2], [8.35, 3.08, 7.98], [8.06, 7.17, 2.49], [11.41, 12.77, 5.1], [9.65, 8.71, 5.94]], "Te": [[13.78, 9.74, 3.24], [3.6, 12.98, 9.36], [3.27, 9.46, 5.99], [4.83, 11.19, 12.45], [10.14, 11.27, 9.24], [5.94, 0.56, 0.91], [9.6, 1.87, 0.19], [0.76, 3.3, 6.2], [1.49, 9.94, 10.61], [9.08, 13.31, 3.78], [6.5, 10.55, 2.12], [0.82, 12.56, 12.65], [7.51, 13.42, 11.42], [13.35, 9.5, 7.46], [2.61, 11.79, 2.11], [11.92, 2.42, 3.47], [3.01, 3.2, 2.61], [13.8, 8.5, 13.84], [6.44, 10.24, 8.65], [0.03, 5.46, 2.99], [13.24, 13.77, 8.57], [11.92, 3.19, 9.74], [10.89, 6.47, 12.47], [5.55, 12.28, 5.74], [1.62, 2.44, 10.81], [3.17, 7.41, 2.87], [10.51, 10.96, 1.38], [0.01, 1.83, 0.5], [8.64, 9.54, 12.5], [5.24, 5.07, 9.8], [1.69, 13.39, 5.77], [11.2, 12.5, 13.19]]}}, "density": {"method": "The volume that VASP's r²SCAN+rVV10 gave after the learned potential's quench.", "known_error": "It was about 4% under the measured density in 32 chalcogenide glasses and films.", "g_per_cm3": 5.39}, "thermal_conductivity": {"method": "Calculated by the harmonic theory of Allen and Feldman, in r²SCAN+rVV10 without spin, by our plane-wave PAW DFT code. That relaxed the cell's atoms again at its volume, to 0.003 eV/Å, and found its force constants by perturbation theory, at 420 eV and Γ. They were interpolated to 4×4×4 wavevectors. The long-ranged forces of the Born charges are left out in this cell, where the filled and empty levels at that k-point, which may be a defect's, lie within 0.5 eV, and the levels there are smeared by 0.05 eV. A mode's diffusivity sums its couplings to the others by the heat flux, and we gave that sum's delta function a Gaussian's standard deviation of 0.45 meV, which is four spacings of the lower half of the modes. The modes have Bose–Einstein statistics, and the structure is frozen at every temperature. Anharmonicity, the long free paths of sound waves, any electrons' heat and a film's interfaces are left out.", "known_error": "It usually reads low, and it failed its check on changes. For about 35 chalcogenide glasses and films at room temperature, it gave a median of about 0.75 of the measured value, and 0.6 to 1.15 for eight in ten. Most bulk selenides read about 0.7, as did Ge₂Sb₂Te₅, the best-measured film, while one laboratory's films and two Te-rich glasses mostly read high. It followed the changes among bulk Ge–Ga–Se glasses, but among like tellurides it did worse than assuming none. Other temperatures are unchecked, and many such glasses soften or crystallise below 600 K.", "at_300_k_w_per_m_k": 0.236, "along_x_y_and_z_at_300_k_w_per_m_k": [0.233, 0.211, 0.263], "by_temperature_w_per_m_k": {"100 K": 0.207, "150 K": 0.223, "200 K": 0.23, "250 K": 0.234, "300 K": 0.236, "400 K": 0.238, "500 K": 0.238, "600 K": 0.239}}, "run_times": ["r²SCAN+rVV10 relaxation, perturbation theory and Allen–Feldman sums in our DFT code (100 atoms): 3,217 s on 16 vCPUs (AMD EPYC)."]}